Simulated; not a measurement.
{"material": "amorphous Ge₄₃Se₃₈Te₁₉", "family": "selector and phase-change alloys", "design": {"base": "Ge", "second": "Se", "second_percent": 38, "third": "Te", "third_percent": 19, "fourth": null, "fourth_percent": 0}, "nominal_atomic_percent": {"Ge": 43.0, "Se": 38.0, "Te": 19.0}, "method": "One cell of this glass, which learned potentials quenched from the melt and DFT then relaxed. One cell's values scatter about the glass's. The melts were cooled under a load, which was chosen to bring six trial glasses near their measured densities. So fast a quench leaves more disorder than a real glass has, and the composition may really crystallise or unmix. VASP then calculated the cells in r²SCAN+rVV10 at one k-point, without spin. A cell counts as relaxed if no force is over 0.15 eV/Å. A learned potential proposes how the ions follow a strain or a field, and directions in which it slides are pinned. That can leave one cell's modulus a fifth too high. The moduli are Voigt's averages, an upper bound. Neighbours are counted within 0.4 Å of the sum of their covalent radii but not across four-membered rings, and their means are over the atoms. The mean bond length averages each kind of bond's median. The formation energy is from the elements' crystals and molecules, whose runs had their own cutoff and k-meshes, with no correction. The electrons' responses are plain r²SCAN's. The spectrum is of independent electrons on a finer mesh, with the empty bands raised by HSE06's shift. Tauc's line is fitted where α is 100,000 to 400,000 per cm. The index is at 1550 nm, from that spectrum alone. The index leaves out the defects' absorption, below the Tauc gap or under 0.25 eV in r²SCAN. A nearly gapless cell's index can be a fifth from the others'.", "check_against_measurements": {"summary": "Against measurements on chalcogenide films and glasses, this method's mean error, and its root-mean-square error in a change, were: density 3% low and 4% (32 cases, and 1 with no value); Young's modulus 14% low and 20% (32 cases); index 7% high and 11% (18 cases); dielectric constant κ 4% high and 24% (8 cases, and 2 with no value); Tauc gap 22% low and 29% (27 cases). Over amorphous materials of all sorts, they were 1% high and 2% for 50 bond lengths, and 1% high and 13% for 53 coordination numbers. Between like materials the Tauc gap did no better than predicting no change. There were too few cases to judge dielectric constant κ. No formation energy or thermal conductivity was compared.", "properties": {"density": {"bar": "met", "least_change_taken_as_resolved": "10%"}, "Young's modulus": {"bar": "missed, with an error in a change of 20%, against a bar of 13% and 44% for predicting no change", "least_change_taken_as_resolved": "22%"}, "refractive index": {"bar": "missed, with an error in a change of 11%, against a bar of 3.5% and 22% for predicting no change", "least_change_taken_as_resolved": "13%"}, "mean bond length": {"bar": "missed, with an error in a change of 2.7% among films, against a bar of 2% and 22% for predicting no change", "least_change_taken_as_resolved": "4%"}, "mean coordination number": {"bar": "missed, with an error in a change of 13% (15% among films), against a bar of 10% and 69% for predicting no change", "least_change_taken_as_resolved": "17%"}}, "failed": {"Tauc gap, between like materials": "an error in a change of 29%, against a bar of 9% and 24% for predicting no change"}}, "atoms_in_the_cell": {"Ge": 43, "Se": 38, "Te": 19}, "density_g_per_cm3": 4.975, "youngs_modulus_gpa": 27.722, "mean_coordination": 2.82, "mean_bond_length_angstrom": 2.526, "formation_energy_ev_per_atom": -0.089, "static_dielectric_constant": 19.197, "refractive_index": 3.587, "tauc_gap_ev": 0.844, "bulk_modulus_gpa": 20.749, "shear_modulus_gpa": 10.852, "electronic_dielectric_constant": 10.984, "hse06_gap_between_levels_at_gamma_ev": 0.891, "failures": [], "structure_from_the_learned_potential": {"cubic_cell_side_angstrom": 14.254, "positions_angstrom": {"Ge": [[12.809, 12.861, 7.024], [3.742, 1.749, 2.257], [2.032, 13.388, 5.876], [3.857, 5.562, 11.283], [9.325, 13.587, 9.731], [4.327, 12.334, 3.124], [12.649, 8.474, 12.62], [13.691, 9.089, 9.014], [10.928, 10.799, 0.188], [10.386, 8.618, 1.376], [12.861, 9.467, 2.536], [6.575, 0.62, 4.995], [7.226, 3.686, 0.504], [6.46, 7.98, 4.301], [6.651, 9.267, 2.135], [3.701, 14.106, 7.68], [4.396, 6.441, 4.317], [3.876, 12.075, 10.964], [13.061, 2.857, 11.823], [9.75, 3.512, 10.264], [4.309, 6.213, 7.651], [1.405, 3.719, 2.159], [1.828, 9.483, 11.076], [6.904, 10.408, 5.092], [9.593, 2.163, 2.882], [14.235, 9.615, 5.406], [7.449, 11.209, 13.324], [8.823, 13.748, 5.453], [7.832, 8.557, 10.729], [3.093, 4.312, 5.099], [10.346, 8.177, 9.798], [9.292, 3.254, 6.645], [6.536, 4.447, 12.451], [0.168, 0.886, 8.684], [0.016, 11.751, 13.418], [3.482, 4.993, 0.843], [10.962, 4.031, 1.703], [8.038, 6.902, 7.24], [6.754, 13.65, 9.381], [5.112, 12.027, 14.002], [0.714, 0.78, 0.195], [0.727, 4.007, 12.92], [11.335, 8.247, 6.331]], "Se": [[3.593, 7.88, 6.13], [1.515, 11.969, 10.864], [0.928, 9.101, 3.357], [1.894, 12.965, 0.402], [5.143, 6.335, 13.16], [13.018, 13.39, 9.421], [0.052, 5.114, 0.646], [7.957, 11.031, 3.029], [2.441, 0.927, 9.422], [11.604, 10.521, 12.106], [2.057, 13.105, 3.462], [5.334, 3.757, 2.026], [0.029, 1.691, 2.282], [7.853, 2.76, 4.536], [4.327, 7.301, 9.735], [3.472, 7.053, 2.238], [12.632, 7.236, 10.504], [7.907, 11.018, 10.977], [2.879, 4.36, 7.491], [0.883, 4.708, 4.307], [7.289, 8.871, 8.301], [6.433, 5.152, 7.248], [0.102, 0.653, 6.231], [10.172, 6.3, 8.18], [13.87, 7.674, 6.859], [4.895, 11.746, 5.328], [11.107, 4.04, 12.289], [8.243, 5.335, 11.142], [12.802, 11.749, 1.399], [4.884, 3.45, 10.987], [8.643, 7.221, 4.937], [11.37, 9.938, 8.348], [4.438, 10.335, 1.684], [8.302, 1.619, 0.808], [11.287, 7.098, 13.921], [3.839, 2.078, 4.751], [1.51, 5.642, 11.355], [12.07, 10.392, 4.77]], "Te": [[5.902, 14.093, 2.044], [9.333, 12.781, 14.171], [1.041, 11.227, 7.172], [11.763, 3.329, 5.58], [11.76, 5.484, 3.888], [7.854, 8.687, 14.137], [2.522, 2.154, 13.186], [8.669, 5.503, 1.569], [10.489, 14.006, 3.471], [13.284, 3.134, 9.214], [4.791, 11.785, 8.526], [8.546, 1.309, 11.336], [8.652, 11.453, 6.713], [4.401, 9.851, 12.186], [12.923, 0.434, 12.85], [5.901, 1.355, 7.736], [5.414, 14.101, 11.664], [10.155, 0.717, 7.38], [0.78, 9.008, 13.593]]}}, "structure_relaxed_by_dft": {"cubic_cell_side_angstrom": 14.183, "positions_angstrom": {"Ge": [[12.723, 12.731, 6.994], [3.604, 1.702, 2.18], [2.023, 13.331, 5.847], [3.839, 5.542, 11.211], [9.37, 13.555, 9.575], [4.284, 12.267, 3.048], [12.598, 8.337, 12.618], [13.568, 9.095, 9.127], [10.928, 10.72, 0.199], [10.282, 8.614, 1.433], [12.922, 9.329, 2.472], [6.532, 0.565, 4.899], [7.176, 3.609, 0.455], [6.457, 7.923, 4.288], [6.547, 9.242, 2.112], [3.665, 13.979, 7.672], [4.444, 6.373, 4.302], [3.916, 12.012, 10.919], [12.968, 2.842, 11.805], [9.734, 3.524, 10.115], [4.329, 6.185, 7.611], [1.386, 3.665, 2.151], [1.872, 9.359, 11.031], [6.925, 10.393, 5.024], [9.606, 2.211, 2.874], [14.181, 9.556, 5.449], [7.419, 11.19, 13.261], [8.836, 13.759, 5.401], [7.578, 8.564, 10.65], [3.085, 4.279, 5.086], [10.232, 8.105, 9.852], [9.24, 3.376, 6.522], [6.545, 4.344, 12.317], [0.151, 0.825, 8.697], [0.055, 11.659, 13.381], [3.432, 5.013, 0.754], [10.903, 4.119, 1.622], [7.998, 6.821, 7.224], [6.773, 13.568, 9.328], [5.033, 11.972, 13.89], [0.634, 0.757, 0.289], [0.686, 4.035, 12.862], [11.184, 8.388, 6.391]], "Se": [[3.642, 7.873, 6.09], [1.552, 11.857, 10.864], [1.021, 8.981, 3.463], [1.892, 12.897, 0.458], [5.17, 6.245, 13.095], [12.912, 13.26, 9.403], [14.183, 5.107, 0.674], [7.883, 11.039, 2.935], [2.425, 0.858, 9.425], [11.62, 10.421, 12.063], [2.005, 13.041, 3.432], [5.241, 3.678, 1.93], [14.126, 1.654, 2.369], [7.758, 2.721, 4.449], [4.373, 7.291, 9.687], [3.536, 7.03, 2.218], [12.546, 7.119, 10.492], [7.919, 10.998, 10.902], [2.839, 4.368, 7.472], [0.921, 4.779, 4.267], [7.247, 8.84, 8.186], [6.412, 5.051, 7.215], [0.093, 0.642, 6.252], [10.142, 6.264, 8.173], [13.704, 7.682, 6.948], [4.792, 11.56, 5.233], [10.988, 4.02, 12.21], [8.142, 5.318, 10.928], [12.806, 11.663, 1.431], [4.796, 3.414, 10.885], [8.625, 7.125, 4.925], [11.272, 9.989, 8.468], [4.341, 10.256, 1.594], [8.316, 1.604, 0.793], [11.18, 7.04, 13.965], [3.798, 2.063, 4.715], [1.489, 5.631, 11.227], [12.061, 10.35, 4.698]], "Te": [[5.839, 14.018, 1.891], [9.351, 12.711, 14.095], [1.06, 11.189, 7.194], [11.724, 3.505, 5.507], [11.768, 5.634, 3.738], [7.82, 8.654, 14.07], [2.44, 2.147, 13.189], [8.506, 5.477, 1.593], [10.583, 14.005, 3.49], [13.219, 3.088, 9.19], [4.788, 11.681, 8.485], [8.547, 1.279, 11.241], [8.711, 11.421, 6.627], [4.444, 9.734, 12.103], [12.74, 0.444, 12.91], [5.803, 1.311, 7.647], [5.472, 14.067, 11.655], [10.18, 0.888, 7.314], [0.793, 8.884, 13.588]]}}, "run_times": ["melt and quench on a learned NEP in LAMMPS, and an anneal on PET-MAD-S 1.6, 6 runs (100 atoms): 1,042 to 1,518 s each on 4 vCPUs (AMD EPYC).", "r²SCAN+rVV10 relaxation in VASP, 6 runs (100 atoms): 640 to 1,735 s each on 16 vCPUs (AMD EPYC, Intel Xeon).", "r²SCAN response to a field in VASP, 4 runs (100 atoms): 2,322 to 2,820 s each on 16 vCPUs (AMD EPYC).", "r²SCAN+rVV10 force constants in VASP, 4 runs (100 atoms): 576 to 694 s each on 16 vCPUs (AMD EPYC, Intel Xeon).", "r²SCAN+rVV10 elastic constants in VASP, 6 runs (100 atoms): 667 to 1,395 s each on 16 vCPUs (AMD EPYC, Intel Xeon).", "HSE06 levels in VASP, 4 runs (100 atoms): 206 to 282 s each on 16 vCPUs (AMD EPYC).", "r²SCAN optical spectrum in VASP, 4 runs (100 atoms): 440 to 960 s each on 16 vCPUs (AMD EPYC)."]}